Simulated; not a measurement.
{"formula": "AgInS2", "space_group": "R-3m", "property": "core-level binding energy in X-ray photoemission", "of": {"line": "S 2p3/2"}, "method": {"name": "HSE06 without the valence electrons' spin–orbit coupling, with a core electron taken out of one atom in a supercell of 48 atoms, and the valence electrons relaxed (ΔSCF)", "program": "dft", "known_error": "In our tests without moments, this calculation in HSE06 missed 25 measured lines of B to Ti by 0.45 eV on average, mostly on the low side."}, "notes": ["The hole leaves the supercell charged. The DFT code adds 0.22 eV for its periodic images, with the electrons' permittivity of 9.4 to 9.5 that it gives in r²SCAN.", "Counted from the valence band's top, an energy tells as much of that top as of the atom's charge, and a spectrum that is counted from the Fermi level would lie higher.", "The energies are the calculation's own, with no measured line to set their scale. In the supercell, the DFT code's search for a lower state of the electrons was off. Satellites, vibrations and surfaces are left out.", "The remaining notes are on the crystal's structure and ground state.", "The measured crystal that matches it was made under high pressure, and may be only metastable at normal pressure.", "A real form can lie above another if it is made at high pressure or temperature. DFT can also misrank two forms, as r²SCAN puts rutile above anatase, and hcp Co above bcc.", "r²SCAN puts Cu's and Ag's filled d levels too high, so such a compound's gap is typically 0.6 to 1.1 eV too narrow, and can close."], "structure": {"cell": {"a": 3.787, "c": 19.266}, "sites": [["Ag", "3a", 0, 0, 0], ["In", "3b", 0, 0, 0.5], ["S", "6c", 0, 0, 0.2442]], "relaxed_in": "r²SCAN", "starting_structure": "a calculated one from the Materials Project"}, "values": {"binding_energy_from_the_valence_band_top_eV": 160.3, "counted_from": "the valence band's top"}, "ground_state": {"method": "r²SCAN", "program": "dft", "energy_above_hull_meV_per_atom": 44, "magnetic_order": "none"}, "notes_on_the_results": {"notes": ["The same calculation in plain r²SCAN gives 162.69 eV. Part of that difference is the core's own, and alike in all of the element's crystals.", "The remaining notes are on the crystal's structure and ground state.", "The crystal lies 44 meV per atom above another structure of this formula, a measured one (COD 1509402) in space group I-42d."]}, "run_times": {"this_property": ["HSE06 single point (4 atoms, 96 k-points): 6 s on 16 vCPUs (AMD EPYC).", "r²SCAN DFPT permittivity and Born charges with their ground state (4 atoms, 500 k-points, 2,916-point k-mesh for the density and further k-points of its own for the field's response): 17 s on 16 vCPUs (AMD EPYC).", "pydefect, image-charge correction: 2 s on 4 vCPUs (AMD EPYC).", "HSE06 ΔSCF core-level binding energy from a ground state and a spin-polarised core-hole run (48 atoms, 8 k-points): 24 min on 32 vCPUs (AMD EPYC).", "r²SCAN single point (4 atoms, 96 k-points): 3 s on 4 vCPUs (AMD EPYC).", "r²SCAN ΔSCF core-level binding energy from a ground state and a spin-polarised core-hole run (48 atoms, 8 k-points): 1.7 min on 16 vCPUs (AMD EPYC).", "Together these used 13 vCPU-hours."]}}